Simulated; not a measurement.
{"formula": "CsAlTe2", "space_group": "C2/c", "property": "band gap", "method": {"name": "HSE06, without phonons or spin–orbit coupling, but for the values that name the coupling", "program": "dft", "known_error": "In our tests on 150 semiconductors to which it gave 1 to 4 eV, HSE06 missed the measured gap by 0.3 eV on average, and was up to about 1 eV too narrow in ionic ones."}, "notes": ["HSE06's band edges were sought on its k-mesh, at points where the ground state's bands lie at or near their edges, and where its own levels pointed to a narrower gap. So a place that symmetry doesn't fix is usually taken from those bands, and is only rough.", "The change that spin–orbit coupling makes to the gap is from HSE06 made self-consistent with it.", "Coordinates of k are in the reciprocal axes of the conventional cell."], "structure": {"cell": {"a": 8.102, "b": 13.249, "c": 6.54, "beta": 114.32}, "sites": [["Cs", "4e", 0, 0.1356, 0.25], ["Al", "4e", 0, 0.5029, 0.25], ["Te", "8f", 0.1919, 0.3879, 0.1032]], "relaxed_in": "r²SCAN+rVV10", "starting_structure": "a calculated one from the Alexandria database"}, "values": {"band_gap_eV": 2.78, "gap_type": "indirect", "valence_top_at": "near k = (0, 0.42, 0)", "conduction_bottom_at": "near k = (0.38, 0, 0.31)", "least_direct_gap_eV": 3.08, "least_direct_gap_at": "near k = (0.33, 0.03, 0.39)", "band_gap_with_spin_orbit_eV": 2.76, "least_direct_gap_with_spin_orbit_eV": 3.01}, "ground_state": {"method": "r²SCAN+rVV10", "program": "dft", "energy_above_hull_meV_per_atom": 0, "band_gap_eV": 2.38, "band_gap_with_spin_orbit_eV": 2.37, "magnetic_order": "none"}, "run_times": {"this_property": ["HSE06 single point with band energies, 2 runs (8 atoms): 6 s (18 k-points, bands at 3 k-points) and 31 s (36 k-points, bands at 8 k-points) on 16 vCPUs.", "HSE06+SOC single point with band energies (8 atoms, 18 k-points, bands at 3 k-points): 38 s on 16 vCPUs (AMD EPYC).", "Together these used 20 vCPU-minutes."]}}